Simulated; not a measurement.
{"material": "amorphous SiO₂/largely crystalline HfO₂ with an oxide layer of 50% Dy and 50% Ra", "family": "dipole layers between amorphous silica and largely crystalline hafnia", "design": {"dopant": "Dy", "codopant": "Ra", "share": 50}, "added_cations_1e14_per_cm2": {"Dy": 3.63, "Ra": 3.63}, "method": "Learned potentials made this structure. NEP89 quenched the two films, and PET-MAD relaxed them, and then, with every mass set to 25 u, melted the middle of the stack at 5000 K, held it at 3200 K for 4.5 ps, cooled it to 1400 K in 9 ps and then to 100 K, and relaxed it. r²SCAN in our DFT code at 500 eV (PAW, Γ point, dipole correction) then relaxed it for up to 12 steps, towards 0.12 eV/Å. Atoms tagged 0 stayed where the potentials put them, and those tagged 2 moved as one body. The undoped stacks' and crystalline oxides' values were calculated beforehand in our DFT code, with the same PAW files. A threshold shift is the vacuum step of a blank, which is the same stack with a layer of HfO₂, less this stack's. The learned potential is poor for open 4f shells, so it melted Y in place of Dy, and only the DFT relaxation tells the two apart. There Dy is trivalent, with its 4f electrons held in the core, so their levels are left out of the gap.", "check_against_measurements": "This method missed its check: for six elements, differences between mean shifts were 0.32 V off, where 0.25 was allowed and predicting no change gives 0.44. That supports a large change's direction, and not its size. The other quantities are unchecked. Measured with Dy alone, in other stacks: about −0.25 V from a 1 nm cap, of which an unknown share reached the interface (Van Elshocht et al., Journal of Vacuum Science and Technology B 27, 209, 2009). No measured shift was compared for Ra.", "limits": "There is no silicon channel, gate metal or fixed charge, and the layer was put at the interface by hand. The potentials have no explicit long-range electrostatics. PET-MAD's energies favour large dipoles more than r²SCAN's do, so it probably exaggerates differences between layers. The slab's free faces can set its gap. The melt's height is fixed by an assumed volume for each oxide, which the added thickness mostly repeats.", "note": "This is one small glass. Its step scatters from glass to glass by 0.6 to 1.2 V, depending on the layer, so only the mean of many is a prediction. A state's shares are as our DFT code divides it among the atoms, and another division would give other shares.", "caution": "Some of these results are doubtful; see the notes after them.", "zero_of_the_shifts": "The blank only adds HfO₂ to HfO₂, which should shift nothing, yet its vacuum step lies 0.26 ± 0.05 V from that of the stack with no layer, for an unknown cause. So the zero of these shifts is unsure by about that much, and those from the blank were mostly more negative than the measured ones.", "threshold_shift_of_all_cells_V": {"mean": -0.805, "standard_error": 0.084, "cells": 126, "mean_from_the_stack_with_no_layer": -0.534}, "r2SCAN": {"vacuum_step_hafnia_less_silica_eV": -0.631, "slab_gap_eV": 3.959, "highest_filled_state_shares": {"O": 0.94, "Si": 0.01, "Hf": 0.04, "Dy": 0.01, "Ra": 0.01}, "lowest_empty_state_shares": {"O": 0.62, "Si": 0.05, "Hf": 0.03, "Dy": 0.1, "Ra": 0.2}, "threshold_shift_V": -0.367, "largest_force_left_eV_per_angstrom": 0.101, "dopants": {"Dy": {"effective_coordination_number": 4.7, "oxygen_bond_angstrom": 2.207, "share_of_its_oxygens_on_Si": 0.29, "share_of_its_oxygens_on_Hf": 0.59}, "Ra": {"effective_coordination_number": 5.06, "oxygen_bond_angstrom": 2.754, "share_of_its_oxygens_on_Si": 0.32, "share_of_its_oxygens_on_Hf": 0.58}}, "Si_O_Si_bridges": 45, "oxygens_on_one_Si": 6, "O_O_bonds": 0}, "structure_from_the_learned_potentials": {"cell_angstrom": [10.5, 10.5, 30.0], "elements": "O O Si Si Si Si O Si O O O Si O O O O O O O O Si Si Si Si O O O O O O O Si O O O O O O Si O Si O O O Si Si Si Si O O Si Si Si O O O Si O O O O O O Si Si Si O O O O O O Hf O O O Hf O Hf O O Hf Hf O Hf O O O O Hf O Hf Hf O O O O O O O O O O O O O O O O Hf O O Hf Hf O Hf O O O O Hf Hf Hf O Hf Hf Hf Hf O O O O O O Hf O O O O Hf Hf O O Hf O O O Dy Ra O Ra Dy O O Dy Ra Dy O O Ra O O", "tags": "010000111110011101010010010000100010011011011011111011111011000100110000112111222221222122211122112221212111111212222112121212211211222112112121111111111111111111", "positions_angstrom": [[1.488, 1.186, 7.074], [3.478, 1.079, 10.388], [5.208, 3.607, 6.418], [2.001, 6.512, 8.639], [0.108, 1.765, 7.768], [2.524, 10.424, 6.848], [0.345, 4.119, 11.748], [5.167, 1.087, 13.198], [3.506, 1.193, 12.996], [8.101, 7.274, 15.417], [5.977, 2.157, 12.249], [10.142, 4.735, 8.068], [2.964, 9.984, 8.367], [9.208, 8.08, 10.322], [4.744, 9.392, 10.12], [5.37, 7.454, 11.882], [0.076, 7.246, 5.274], [8.941, 8.093, 13.06], [6.92, 10.474, 6.286], [3.486, 5.808, 12.651], [5.449, 0.636, 6.62], [6.545, 5.991, 6.559], [4.812, 5.898, 11.776], [3.738, 6.014, 6.283], [5.057, 3.62, 8.034], [6.51, 3.669, 10.041], [7.717, 6.801, 5.804], [5.443, 2.107, 5.941], [2.614, 6.814, 5.45], [1.752, 9.341, 5.916], [2.347, 7.299, 10.011], [5.653, 4.68, 9.097], [9.348, 0.839, 7.259], [1.266, 7.563, 7.643], [7.103, 9.281, 11.029], [9.539, 5.99, 7.248], [3.376, 6.123, 7.868], [2.647, 9.373, 11.876], [9.431, 4.412, 11.092], [9.103, 8.836, 6.389], [5.593, 8.996, 11.43], [0.35, 1.666, 9.351], [10.342, 3.314, 7.288], [5.357, 10.01, 12.7], [6.652, 3.504, 11.632], [9.23, 7.217, 6.203], [2.701, 0.551, 11.749], [9.475, 7.567, 14.542], [4.703, 5.453, 10.193], [9.294, 4.398, 9.453], [0.232, 0.507, 10.458], [4.172, 0.146, 9.245], [1.662, 8.428, 10.942], [8.268, 3.477, 11.859], [8.959, 5.897, 11.619], [0.875, 9.552, 10.069], [9.527, 7.387, 11.737], [7.96, 9.428, 8.483], [1.136, 1.005, 11.723], [9.15, 0.22, 10.601], [6.523, 4.466, 5.992], [3.907, 4.44, 5.855], [3.986, 0.092, 6.1], [8.338, 9.412, 10.05], [1.427, 7.761, 6.026], [8.323, 10.082, 7.057], [5.977, 4.828, 12.376], [0.686, 7.49, 11.891], [5.176, 6.732, 6.092], [1.083, 5.178, 8.679], [6.45, 5.825, 8.21], [5.37, 0.556, 8.24], [7.736, 1.821, 20.545], [3.837, 5.578, 18.976], [7.555, 4.307, 22.904], [2.133, 9.626, 17.152], [5.45, 9.447, 19.475], [9.282, 5.664, 20.988], [7.555, 8.088, 24.282], [0.56, 6.841, 22.701], [4.055, 4.313, 22.913], [5.806, 5.423, 23.187], [4.053, 8.091, 24.288], [9.356, 8.69, 17.667], [5.805, 0.179, 23.195], [0.555, 4.312, 22.913], [9.305, 1.542, 24.675], [9.318, 3.03, 20.791], [2.304, 1.547, 24.682], [4.055, 2.843, 24.306], [5.805, 1.544, 24.673], [0.348, 6.928, 20.618], [7.432, 7.186, 20.608], [2.316, 3.051, 20.747], [2.305, 9.239, 24.719], [2.305, 3.991, 24.726], [4.876, 3.213, 19.602], [2.667, 3.583, 17.596], [9.301, 3.987, 24.724], [0.558, 9.566, 22.903], [4.047, 1.594, 22.72], [5.728, 8.261, 21.172], [2.304, 6.796, 24.666], [4.048, 0.568, 18.979], [7.554, 1.589, 22.718], [5.698, 4.604, 16.881], [9.124, 3.872, 17.097], [5.881, 5.604, 21.008], [7.873, 6.018, 18.789], [5.863, 4.929, 18.866], [8.132, 0.865, 18.858], [4.043, 6.842, 22.702], [9.381, 9.708, 19.376], [0.557, 8.089, 24.287], [5.807, 9.235, 24.714], [2.305, 0.185, 23.2], [7.555, 9.562, 22.896], [3.57, 8.58, 19.742], [5.732, 7.147, 18.951], [4.053, 9.566, 22.903], [2.242, 9.984, 19.099], [0.555, 2.842, 24.307], [4.004, 1.822, 20.613], [9.306, 6.792, 24.655], [0.525, 1.914, 20.616], [9.305, 5.423, 23.187], [2.305, 5.429, 23.191], [4.216, 6.868, 20.574], [5.844, 0.652, 20.884], [5.808, 3.989, 24.725], [9.276, 8.206, 20.82], [2.274, 0.483, 21.016], [5.803, 6.795, 24.653], [0.557, 1.594, 22.72], [7.555, 2.84, 24.303], [2.26, 5.951, 20.998], [9.348, 0.495, 21.107], [9.304, 9.232, 24.712], [7.443, 8.946, 19.44], [9.205, 4.373, 19.049], [9.306, 0.179, 23.196], [0.502, 0.612, 19.024], [7.553, 6.836, 22.699], [2.149, 4.471, 19.295], [0.475, 3.252, 19.015], [0.54, 5.824, 18.864], [5.727, 9.438, 17.398], [0.866, 7.787, 17.072], [6.119, 1.706, 17.204], [5.518, 1.236, 14.731], [7.929, 4.67, 14.924], [7.375, 7.869, 17.413], [0.07, 8.529, 15.193], [7.338, 3.467, 19.302], [1.433, 5.232, 13.235], [3.902, 8.998, 15.345], [3.49, 4.899, 16.153], [10.144, 6.075, 14.324], [2.059, 3.99, 14.832], [0.717, 2.247, 16.517], [0.875, 8.505, 19.412], [2.672, 6.856, 16.153]]}, "structure_after_r2SCAN": {"cell_angstrom": [10.5, 10.5, 30.0], "elements": "O O Si Si Si Si O Si O O O Si O O O O O O O O Si Si Si Si O O O O O O O Si O O O O O O Si O Si O O O Si Si Si Si O O Si Si Si O O O Si O O O O O O Si Si Si O O O O O O Hf O O O Hf O Hf O O Hf Hf O Hf O O O O Hf O Hf Hf O O O O O O O O O O O O O O O O Hf O O Hf Hf O Hf O O O O Hf Hf Hf O Hf Hf Hf Hf O O O O O O Hf O O O O Hf Hf O O Hf O O O Dy Ra O Ra Dy O O Dy Ra Dy O O Ra O O", "tags": "010000111110011101010010010000100010011011011011111011111011000100110000112111222221222122211122112221212111111212222112121212211211222112112121111111111111111111", "positions_angstrom": [[1.488, 1.186, 7.074], [3.463, 1.094, 10.358], [5.208, 3.607, 6.418], [2.001, 6.512, 8.639], [0.108, 1.765, 7.768], [2.524, 10.424, 6.848], [0.378, 4.051, 11.663], [5.169, 1.094, 13.132], [3.512, 1.202, 12.948], [8.135, 7.177, 15.289], [5.955, 2.139, 12.133], [10.142, 4.735, 8.068], [2.964, 9.984, 8.367], [9.218, 8.059, 10.269], [4.748, 9.39, 10.105], [5.417, 7.441, 11.832], [0.076, 7.246, 5.274], [8.965, 8.069, 12.984], [6.92, 10.474, 6.286], [3.54, 5.813, 12.634], [5.449, 0.636, 6.62], [6.545, 5.991, 6.559], [4.851, 5.892, 11.756], [3.738, 6.014, 6.283], [5.057, 3.62, 8.034], [6.548, 3.683, 10.002], [7.717, 6.801, 5.804], [5.443, 2.107, 5.941], [2.614, 6.814, 5.45], [1.752, 9.341, 5.916], [2.378, 7.321, 9.981], [5.653, 4.68, 9.097], [9.348, 0.839, 7.259], [1.266, 7.563, 7.643], [7.114, 9.28, 11.008], [9.539, 5.99, 7.248], [3.376, 6.123, 7.868], [2.652, 9.388, 11.835], [9.451, 4.372, 11.062], [9.103, 8.836, 6.389], [5.608, 8.989, 11.406], [0.35, 1.665, 9.346], [10.342, 3.314, 7.288], [5.358, 10.007, 12.661], [6.673, 3.493, 11.591], [9.23, 7.217, 6.203], [2.696, 0.558, 11.723], [9.513, 7.454, 14.44], [4.703, 5.442, 10.178], [9.288, 4.358, 9.421], [0.234, 0.504, 10.451], [4.172, 0.146, 9.245], [1.673, 8.441, 10.912], [8.283, 3.448, 11.842], [8.99, 5.868, 11.525], [0.883, 9.562, 10.032], [9.554, 7.352, 11.681], [7.96, 9.428, 8.483], [1.125, 0.996, 11.722], [9.159, 0.207, 10.6], [6.523, 4.466, 5.992], [3.907, 4.44, 5.855], [3.986, 0.092, 6.1], [8.355, 9.397, 10.044], [1.427, 7.761, 6.026], [8.323, 10.082, 7.057], [6.014, 4.817, 12.335], [0.706, 7.484, 11.824], [5.176, 6.732, 6.092], [1.083, 5.178, 8.679], [6.45, 5.825, 8.21], [5.37, 0.556, 8.24], [7.887, 1.844, 20.381], [4.02, 5.592, 18.843], [7.724, 4.37, 22.738], [2.272, 9.619, 16.986], [5.629, 9.475, 19.313], [9.456, 5.694, 20.84], [7.725, 8.151, 24.117], [0.73, 6.904, 22.535], [4.225, 4.376, 22.747], [5.975, 5.486, 23.021], [4.223, 8.154, 24.122], [9.51, 8.693, 17.523], [5.975, 0.242, 23.029], [0.725, 4.375, 22.747], [9.474, 1.605, 24.51], [9.479, 3.041, 20.611], [2.474, 1.61, 24.517], [4.224, 2.906, 24.141], [5.975, 1.607, 24.507], [0.513, 6.949, 20.447], [7.607, 7.203, 20.451], [2.491, 3.073, 20.558], [2.475, 9.302, 24.554], [2.474, 4.054, 24.56], [5.029, 3.224, 19.425], [2.83, 3.631, 17.421], [9.471, 4.05, 24.559], [0.727, 9.629, 22.737], [4.217, 1.657, 22.554], [5.89, 8.287, 21.009], [2.473, 6.86, 24.5], [4.204, 0.595, 18.812], [7.723, 1.652, 22.552], [5.839, 4.658, 16.719], [9.238, 3.828, 16.978], [6.043, 5.631, 20.862], [8.037, 6.036, 18.648], [6.023, 4.953, 18.712], [8.237, 0.851, 18.728], [4.213, 6.905, 22.536], [9.533, 9.726, 19.217], [0.726, 8.152, 24.122], [5.977, 9.298, 24.549], [2.475, 0.248, 23.035], [7.725, 9.625, 22.731], [3.746, 8.603, 19.552], [5.903, 7.159, 18.817], [4.223, 9.629, 22.737], [2.401, 10.002, 18.917], [0.724, 2.905, 24.142], [4.164, 1.84, 20.437], [9.476, 6.855, 24.489], [0.69, 1.942, 20.431], [9.475, 5.486, 23.021], [2.474, 5.492, 23.026], [4.381, 6.904, 20.409], [6.002, 0.684, 20.744], [5.978, 4.052, 24.56], [9.453, 8.228, 20.664], [2.432, 0.512, 20.846], [5.973, 6.858, 24.488], [0.726, 1.657, 22.554], [7.724, 2.903, 24.138], [2.418, 5.984, 20.837], [9.518, 0.525, 20.945], [9.473, 9.295, 24.547], [7.615, 8.942, 19.301], [9.355, 4.369, 18.874], [9.476, 0.242, 23.03], [0.663, 0.641, 18.84], [7.723, 6.899, 22.533], [2.311, 4.5, 19.112], [0.643, 3.29, 18.864], [0.702, 5.87, 18.676], [5.924, 9.434, 17.277], [1.031, 7.77, 16.941], [6.196, 1.76, 17.115], [5.544, 1.262, 14.645], [7.96, 4.559, 14.845], [7.528, 7.868, 17.28], [0.143, 8.373, 15.067], [7.481, 3.49, 19.167], [1.479, 5.192, 13.155], [4.116, 8.97, 15.246], [3.636, 4.885, 15.94], [10.148, 5.971, 14.133], [2.163, 3.955, 14.673], [0.861, 2.24, 16.375], [1.05, 8.535, 19.271], [2.786, 6.802, 15.996]]}, "notes_on_the_results": {"known_limit": "Where our DFT code holds a lanthanide's 4f shell in the core, it uses pslibrary's PAW files with an added f projector. That projector was set by agreement with VASP, so a repeat in VASP isn't wholly independent. "}, "run_times": ["melt and quench of 2 cells with the learned potential PET-MAD, 64 runs (162 atoms): 3,016 to 5,166 s each on 4 vCPUs (AMD EPYC, Intel Xeon).", "r²SCAN relaxation in our DFT code, 126 runs (162 atoms): 286 to 3,027 s each on 16 vCPUs (AMD EPYC, Intel Xeon).", "HSE06 single point in our DFT code, 4 runs (162 atoms): 567 to 840 s each on 16 vCPUs (AMD EPYC)."]}